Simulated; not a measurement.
{"property": "capture of carriers at a defect's level", "host": "Hf₀.₅Zr₀.₅O₂ in hafnia's polar orthorhombic form, with Hf and Zr in alternate (001) planes", "formula": "HfZrO4", "space_group": "Pc", "defect": "F on a site of O next to F on a site of O", "symbol": "F_O–F_O", "level": "(0/-1)", "lies_on": "site 1 of O's 4 kinds (1 Hf and 2 Zr at a mean 2.11 Å in the crystal) and site 1 of O's 4 kinds (1 Hf and 2 Zr at a mean 2.11 Å in the crystal)", "series": ["Capture at the levels of F_O–F_O in Hf₀.₅Zr₀.₅O₂ in hafnia's polar orthorhombic form, with Hf and Zr in alternate (001) planes", "Capture at the (0/-1) level of F_O in Hf₀.₅Zr₀.₅O₂ in hafnia's polar orthorhombic form, with Hf and Zr in alternate (001) planes, alone and with a neighbouring defect"], "method": "Every value is calculated by DFT, and not measured, in our plane-wave PAW DFT code. Each is under its method's name: the screened hybrid HSE06; DD-r²SCAN, which is r²SCAN with a share of 1/ε∞ = 0.205 of unscreened exact exchange; the middle-range hybrid HISS; or plain r²SCAN, whose gap is too narrow. The cell has 144 sites, on r²SCAN's lattice, with one mean-value k-point and smooth cutoffs centred on 510 eV (HSE06 and HISS) and 570 eV (DD-r²SCAN and r²SCAN). Each charge's start came from a search of many sites, shapes and spins in r²SCAN and HSE06, on an earlier build. HSE06 relaxed those starts. To find two states that a downhill path joins, one charge's structure is then given the other charge and relaxed. Each method relaxed both states at those spins, and followed each along the line through the minima, with closed shells kept unpolarised. Lower electronic states were searched for at both minima's structures, and not at the other points. The points take a looser SCF tolerance than the default, which moved a test's energy by under 0.2 meV. Where the carrier leaves its orbital on the defect, the difference of the two curves is extended as a straight line. Levels have Kumagai and Oba's correction (Phys. Rev. B 89, 195205), and count from that method's own band edges. The ions beyond the cell are added, as a second vibration that a point charge displaces, to the relaxation energies, Huang–Rhys factors, light, barriers and cross-sections. Cross-sections follow Alkauskas, Yan and Van de Walle (Phys. Rev. B 90, 075202), on each method's anharmonic curves. All take HSE06's electron–phonon coupling with the bands within 26 meV of the edge, uncorrected for the cell's charge, and a point charge's Sommerfeld factor at HSE06's harmonic mean mass. That analysis is by our own code. There is no spin–orbit coupling, dispersion term, vibrational entropy or narrowing of the gap by vibrations.", "lab_check": {"result": "This kind missed most of the marks that were set before it was compared with measurements. Only its levels passed. The figures are HSE06's, mostly for Si, Ge and GaN, and no gate oxide or silicon nitride was checked.", "levels": "Passed in HSE06 and DD-r²SCAN, and missed in the other two. 55 of 57 were found, and missed by 0.13 eV on average (10% of the gap), and by up to 0.67. DD-r²SCAN's missed by 0.13, HISS's by 0.18 and r²SCAN's by 0.28. Differences within a host missed by 0.14 eV, which is 90% of their mean size, though those over 0.2 eV had the right sign in 93% of pairs. The only three in oxides (Ga₂O₃ and ZnO) were all about 0.4 eV too shallow (34 to 71% of their depth). HSE06's gaps of GaN and AlN are 8% too narrow, and the other hybrids' 5 to 16% too wide. Oxides' gaps may be further off.", "relaxation_energies": "Missed. 20 were too large by 0.17 eV on average (53% of the measured mean), as an offset and not a factor, and the other hybrids' were larger still. In GaN about 0.07 eV of that comes from how the measured ones are defined. Changes within a host were good to 28%, and those over 0.1 eV had the right sign in 96% of pairs. Ten phonon energies were 37% too low, largely as they leave out the ions beyond the cell.", "light": "Missed. All 16 energies were too low, by 0.45 eV on average (17%; DD-r²SCAN's missed by 12% and HISS's by 11%) and by up to 1.3 in ZnO, though changes over 0.2 eV within a host all had the right sign. Ten widths in GaN were within 11% on average, but their order was unreliable.", "cross_sections": "Missed badly. 30 of 44 got a value. The 16 that release under three times their relaxation energy were off by a median factor of 10, and by up to 10⁵. The other 14 were off by a median factor of about 6,000, and by up to 10¹⁰ or more, nearly all too low, as were all 7 at attractive centres.", "barriers": "Missed. The cross-sections' own had a value for only 11, which missed by 0.02 eV on average, or as much as their size. Of the 16 classical barriers on the curves, 8 were under 0.1 eV, and the rest were 0.12 to 2.3 eV. So a high barrier or a small cross-section here doesn't show that the real capture is slow."}, "known_error": "A random sample, of 69 levels of 25 defects, was repeated in HSE06 in a cell about twice as large, at one k-point. In gaps over 2 eV the levels moved by 0.3% of the gap on average, the relaxation energies by 1.5% of their mean and the barriers by 5% of theirs. In narrower gaps those were 1.3%, 7% and 27%, the last mostly in a few cases. Cross-sections typically moved under twofold, but at worst by over 10⁵ (in Ge). By the later, fuller set of those repeats, about one in nine distances between the minima, and one in seven Huang–Rhys factors, moved by 10% or more. Searching 26 crossings in all coordinates changed their barriers by about 20% of their mean, and lowered 5 by over 0.1 eV. In a small cell, VASP's HSE06 repeated 172 sums of the two relaxation energies to 0.3% of their mean in the wider gaps, and to 0.5% in the narrower. In one more it ended in another electronic state, and was 55% higher. A barrier that rests on an extended curve is rough. Searching 61 defects again, with three times the random moves, found a lower state at 7 of their 183 stable charges (4%).", "definitions": "Q is the mass-weighted distance along the straight line from the higher charge's minimum (x = 0) to the lower's (x = 1). A charge's relaxation energy is its energy at the other's structure above its own minimum. Its phonon energy is from the cell's curvature along Q about that minimum, and its Huang–Rhys factor counts the phonons in its relaxation. A barrier on the curves is the least classical energy at which the two states meet, with the carrier at its band's edge. Tunnelling or a crossing off the line can make a real activation energy far lower, and a repulsive centre's field adds to it. Marcus's is (released − λ)²/4λ, for the mean relaxation energy λ, where the two are within twofold. A capture is inverted if it releases more than the final charge's relaxation energy. Light's energies are vertical ones, between the level and that band's edge. They're given where they lie in the gap and both charges keep the carrier on the defect, and don't show that it glows. A width is at half height, for a Gaussian. It takes one vibration along the line for all those in the cell, and so is narrower than they would give wherever soft and stiff ones both take part. A cross-section is for direct capture by many phonons alone, into one final structure, and is the coefficient over √(3kT/m), with the density-of-states mass. It leaves out capture through excited or hydrogen-like states, other vibrations, Auger capture and light, so a real one can be far larger. The carrier is taken to be in its band, though many oxides trap holes by themselves. A host's atom between the sites, with an empty site beside it, has sometimes just swung aside by about 1 Å, with its bonds whole. A small v is a vacancy.", "notes_with_values_in_HSE06_unless_they_name_another_method": ["In this host HSE06 traps a hole with no defect, about 0.35 eV from its band's edge. So a defect binds one only by as much as its level is deeper than that.", "Some of these results are doubtful; see the notes after them."], "band_gap_eV": {"HSE06": 5.62, "DD-r²SCAN": 6.33, "HISS": 6.49, "r²SCAN": 4.47}, "level_above_valence_band_eV": {"HSE06": 5.15, "DD-r²SCAN": 5.46, "HISS": 5.83, "r²SCAN": 4.27}, "distance_between_the_minima_u½Å": {"HSE06": 6.8, "DD-r²SCAN": 6.84, "HISS": 6.76, "r²SCAN": 6.54}, "longest_move_of_an_atom_Å": {"HSE06": 0.6, "DD-r²SCAN": 0.6, "HISS": 0.6, "r²SCAN": 0.59}, "part_of_each_relaxation_energy_from_ions_beyond_the_cell_eV": 0.29, "states": [{"charge": 0, "net_spin_μB": 0, "structure_in_HSE06": "One F lies 0.34 Å from a 3-fold site of O, with 2 Zr at 2.16 to 2.33 Å, 1 Hf at 2.20 Å, 1 F at 2.52 Å and 5 O at 2.59 to 2.77 Å. One F lies on a 3-fold site of O, with 2 Zr at 2.23 to 2.34 Å, 1 Hf at 2.25 Å, 6 O at 2.50 to 2.85 Å and 1 F at 2.52 Å. Those two atoms are 2.52 Å apart.", "relaxation_energy_eV": {"HSE06": 1.36, "DD-r²SCAN": 1.37, "HISS": 1.39, "r²SCAN": 1.29}, "phonon_energy_meV": {"HSE06": 22, "DD-r²SCAN": 22, "HISS": 22, "r²SCAN": 21}, "Huang_Rhys_factor": {"HSE06": 53.0, "DD-r²SCAN": 53.0, "HISS": 53.0, "r²SCAN": 52.0}}, {"charge": -1, "net_spin_μB": 1, "structure_in_HSE06": "One F lies 0.58 Å from a 3-fold site of O, with 1 Hf at 2.11 Å, 2 Zr at 2.13 to 2.32 Å, 4 O at 2.43 to 2.69 Å and 1 F at 2.53 Å. One F lies on a 3-fold site of O, with 2 Zr at 2.19 to 2.35 Å, 1 Hf at 2.20 Å, 6 O at 2.49 to 2.83 Å and 1 F at 2.53 Å. Those two atoms are 2.53 Å apart. Of the host's other atoms, these have drawn together: O–Zr from 3.45 to 2.82 Å.", "relaxation_is_a_rough_one_from_an_extended_curve_in": "HSE06, DD-r²SCAN, HISS and r²SCAN", "relaxation_energy_eV": {"HSE06": 1.22, "DD-r²SCAN": 1.49, "HISS": 1.46, "r²SCAN": 1.28}, "phonon_energy_meV": {"HSE06": 21, "DD-r²SCAN": 22, "HISS": 22, "r²SCAN": 20}, "Huang_Rhys_factor": {"HSE06": 48.0, "DD-r²SCAN": 59.0, "HISS": 57.0, "r²SCAN": 53.0}}], "electron_capture": {"reaction": "F_O–F_O(0) + e⁻ → F_O–F_O(-1)", "centre": "neutral", "energy_released_eV": {"HSE06": 0.47, "DD-r²SCAN": 0.87, "HISS": 0.67, "r²SCAN": 0.19}, "barrier_rests_on_an_extended_curve_in": "HSE06, DD-r²SCAN, HISS and r²SCAN", "Marcus's_barrier_eV": {"HSE06": 0.13, "DD-r²SCAN": 0.05, "HISS": 0.1, "r²SCAN": 0.23}, "absorbed_light_that_frees_the_carrier_eV": {"HSE06": 1.83, "DD-r²SCAN": 2.24, "HISS": 2.05, "r²SCAN": 1.48}, "direct_multiphonon_cross_section_at_300_K_cm²": {"HSE06": 5.2e-17, "DD-r²SCAN": 1.7e-15, "HISS": 1.2e-16, "r²SCAN": 5.6e-19}, "its_range_among_the_hybrids_in_decades": 1.5, "in_HSE06": {"coupling_eV_per_u½Å": 0.024, "coupling_taken_at": "F_O–F_O(-1)", "Sommerfeld_factor_at_300_K": 1.0, "coefficient_at_300_K_cm³_per_s": 4.5e-10, "cross_section_cm²": {"150 K": 4.4e-19, "450 K": 3.1e-16}, "its_activation_energy_near_300_K_eV": 0.14}}, "hole_capture": {"reaction": "F_O–F_O(-1) + h⁺ → F_O–F_O(0)", "centre": "attractive", "energy_released_eV": {"HSE06": 5.15, "DD-r²SCAN": 5.46, "HISS": 5.83, "r²SCAN": 4.27}, "barrier_on_the_curves_eV": {"HSE06": "over 2.5", "DD-r²SCAN": "over 2.5", "HISS": "over 2.5", "r²SCAN": "over 2.5"}, "Marcus's_barrier_eV": {"HSE06": "over 2.5", "DD-r²SCAN": "over 2.5", "HISS": "over 2.5", "r²SCAN": 1.74}, "emitted_light_eV": {"HSE06": 3.79, "DD-r²SCAN": 4.09, "HISS": 4.44, "r²SCAN": 2.99}, "its_width_at_0_K_eV": {"HSE06": 0.43, "DD-r²SCAN": 0.43, "HISS": 0.43, "r²SCAN": 0.43}, "doubts_on_the_cross_section": "In HSE06 the capture releases over three times its relaxation energy, where one vibration gives far too little, and other routes usually take over. An attractive centre often captures much faster through its hydrogen-like states.", "direct_multiphonon_cross_section_at_300_K_cm²": {"HSE06": "under 1e-24", "DD-r²SCAN": "under 1e-24", "HISS": "under 1e-24", "r²SCAN": "under 1e-24"}, "in_HSE06": {"coupling_eV_per_u½Å": 0.0066, "coupling_taken_at": "F_O–F_O(-1)", "Sommerfeld_factor_at_300_K": 9.0}}, "agreement_between_methods": {"the_level_lies": {"in the gap's upper half": "HSE06, DD-r²SCAN, HISS and r²SCAN"}, "the_lower_barrier_on_the_curves_is": {"the electron's": "HSE06, DD-r²SCAN, HISS and r²SCAN"}, "the_electron's_capture_is": {"not inverted": "HSE06, DD-r²SCAN, HISS and r²SCAN"}, "the_hole's_capture_is": {"inverted": "HSE06, DD-r²SCAN, HISS and r²SCAN"}, "range_of_λ_among_the_hybrids_as_percent_of_its_mean": 10}, "atoms_in_HSE06": {"orbital_that_takes_the_carrier": "By Löwdin's projections at x = 0.4 and one k-point, which can make like atoms differ, it has 41% on Zr1 (mostly d) and 27% on Zr2 (mostly d), and 8% on the half of the atoms that is furthest from the defect.", "bonds_and_near_distances_that_change_most_Å_from_0_to_-1": ["O8–Zr4 3.453 → 2.823", "Zr1–Zr2 3.88 → 3.30", "O10–Zr1 2.100 → 2.462", "Zr2–O7 2.471 → 2.792", "O3–Zr1 2.327 → 2.547", "Hf2–F1 3.014 → 2.812", "O11–Zr1 2.121 → 2.271"], "columns": "atom | place at x = 0, in Å from the defect's middle | move to x = 1, in Å | moments at x = 0 and 1, in μB | Bader charges likewise", "nearest_atoms": ["F1 | -1.24 -0.22 -0.12 | 0.09 0.07 -0.24 | 0.00 0.03 | -0.84 -0.84", "F2 | 1.24 0.22 0.12 | 0.10 -0.04 -0.15 | 0.00 0.03 | -0.83 -0.84", "Zr1 | -2.25 1.37 0.92 | 0.15 -0.30 0.18 | 0.00 0.17 | 2.75 2.31", "Hf1 | -1.87 -1.48 -1.81 | 0.01 -0.01 -0.03 | 0.00 0.01 | 2.79 2.78", "Zr2 | 0.27 -1.57 1.02 | -0.07 0.28 0.11 | 0.00 0.47 | 2.20 1.87", "Hf2 | 0.75 1.32 -1.77 | 0.00 0.00 -0.03 | 0.00 0.01 | 2.79 2.78", "Zr3 | 3.17 1.30 0.90 | 0.02 0.02 -0.02 | 0.00 0.01 | 2.74 2.74", "O1 | 2.05 2.53 -0.43 | 0.04 -0.01 -0.02 | 0.00 0.00 | -1.39 -1.39", "O2 | -0.12 -0.40 -2.45 | 0.01 0.01 -0.09 | 0.00 0.00 | -1.37 -1.37", "O3 | -0.58 2.27 -0.41 | 0.09 0.04 -0.02 | 0.00 0.00 | -1.38 -1.38", "O4 | -0.64 -2.76 -0.48 | -0.01 0.11 0.07 | 0.00 0.01 | -1.41 -1.41", "O5 | -3.90 0.29 0.14 | 0.05 -0.06 0.04 | 0.00 0.00 | -1.37 -1.38", "O6 | 3.89 -0.41 0.12 | 0.03 0.01 -0.03 | 0.00 0.00 | -1.36 -1.37", "O7 | 2.05 -2.45 -0.45 | 0.07 -0.04 -0.04 | 0.00 0.00 | -1.38 -1.36", "O8 | -0.11 -0.39 2.67 | 0.17 -0.22 0.53 | 0.00 0.04 | -1.39 -1.40", "O9 | -2.76 0.28 2.65 | 0.05 0.08 0.31 | 0.00 0.00 | -1.39 -1.38", "Hf3 | 0.80 1.29 3.42 | 0.00 -0.01 0.02 | 0.00 0.09 | 2.78 2.73", "O10 | -3.23 2.67 -0.41 | 0.00 -0.03 -0.03 | 0.00 0.00 | -1.38 -1.40", "O11 | -3.43 2.66 2.13 | 0.02 -0.05 0.01 | 0.00 0.00 | -1.38 -1.39", "Zr4 | 0.44 -1.41 5.93 | -0.02 0.00 -0.04 | 0.00 0.01 | 2.74 2.74"]}, "curves_in_HSE06": {"columns": "x | Q in u½Å | the cell's energy in eV above its own minimum, of F_O–F_O(0) | of F_O–F_O(-1). Brackets mark a point that the curve leaves out, as one charge's electrons are changing their state there or before it, and a dash one that wasn't obtained.", "points": ["-0.78 | -5.30 | 2.628 | (3.061)", "-0.60 | -4.08 | 1.425 | (1.874)", "-0.42 | -2.85 | 0.624 | (1.085)", "-0.28 | -1.88 | 0.247 | (0.713)", "0.00 | 0.00 | 0.000 | (0.460)", "0.20 | 1.36 | 0.082 | (0.506)", "0.40 | 2.72 | 0.263 | 0.477", "0.60 | 4.08 | 0.481 | 0.278", "0.80 | 5.44 | 0.733 | 0.085", "1.00 | 6.80 | 1.076 | 0.000", "1.27 | 8.63 | 1.858 | 0.208", "1.45 | 9.85 | 2.671 | 0.624", "1.65 | 11.23 | 3.932 | 1.421", "1.85 | 12.61 | 5.615 | 2.622"]}, "host_crystal": {"primitive_cell_Å": ["0.0000 5.0511 0.0000", "-0.0077 0.0000 5.0781", "5.2654 0.0000 -0.0080"], "supercell_matrix": [[-2, 1, -1], [1, -2, -1], [-1, -2, 1]], "nearest_image_Å": 12.5, "means_over_directions_in_r²SCAN": {"optical_permittivity": 4.88, "static_permittivity": 23.6, "mean_longitudinal_optical_phonon_meV": 83}, "masses_of_one_band_and_valley_in_HSE06": {"electron": {"density_of_states": 1.8, "harmonic_mean": 1.8}, "hole": {"density_of_states": 2.5, "harmonic_mean": 1.7}}}, "notes_on_the_results": {"notes_with_values_in_HSE06_unless_they_name_another_method": ["F_O–F_O(0) is never the lowest charge (a negative U), by at least 0.06 eV: +2 and -2 are equal at 5.08 eV from the valence band's edge, though their lowest states and its own aren't all on one kind of site.", "At the other charge's structure F_O–F_O(0) has a lower electronic state than the one whose values are given: by 0.11 eV in DD-r²SCAN (net spin 0 μB), 0.05 eV in HISS (net spin 0 μB) and 0.08 eV in r²SCAN (net spin 0 μB).", "F_O–F_O(-1) is never the lowest charge (a negative U), by at least 0.15 eV: +2 and -2 are equal at 5.08 eV from the valence band's edge, though their lowest states and its own aren't all on one kind of site.", "In DD-r²SCAN and HISS the carrier changes its orbital on the defect between the minima. The curves keep to one orbital, so barriers beyond that change are less sure.", "In DD-r²SCAN and HISS an atom moves by over 0.6 Å, so one straight vibration describes the change only roughly."]}, "run_times": ["HSE06 relaxation and search for lower electronic states in our DFT code, 3 runs (144 atoms): 39 to 62 s each on one H100.", "HSE06 in our DFT code: both charges' relaxations, the points of both curves, and the searches for lower electronic states (144 atoms): 366 s on one H100.", "HSE06 relaxation of the perfect supercell, and band edges in the primitive cell, in our DFT code (144 atoms): 24 s on one H200.", "HSE06 electron–phonon couplings with the band edges in our DFT code (144 atoms): 114 s on one H100.", "DD-r²SCAN in our DFT code: both charges' relaxations, the points of both curves, and the searches for lower electronic states (144 atoms): 543 s on one H100.", "DD-r²SCAN relaxation of the perfect supercell, and band edges in the primitive cell, in our DFT code (144 atoms): 31 s on one H200.", "HISS in our DFT code: both charges' relaxations, the points of both curves, and the searches for lower electronic states (144 atoms): 505 s on one H100.", "HISS relaxation of the perfect supercell, and band edges in the primitive cell, in our DFT code (144 atoms): 34 s on one H200.", "r²SCAN in our DFT code: both charges' relaxations, the points of both curves, and the searches for lower electronic states (144 atoms): 1,433 s on 32 vCPUs (Intel Xeon 6975P-C).", "r²SCAN relaxation of the perfect supercell, and band edges in the primitive cell, in our DFT code (144 atoms): 30 s on 32 vCPUs (AMD EPYC)."]}